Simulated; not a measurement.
{"formula": "RaSr3Zr4O12", "space_group": "Amm2", "property": "relaxed structure and formation energy", "method": {"name": "r²SCAN", "program": "dft", "known_error": "On oxides and halides in our tests, it missed measured formation enthalpies by 0.07 eV per atom and volumes by 1% on average."}, "notes": ["The values with spin–orbit coupling rest on a further run, with no atom moved. All the others leave it out.", "The hull is built from a list of measured and predicted phases of these elements, in the same method. Most of those were relaxed by a learned potential and then loosely by DFT, which in a few left the potential's cell as it was.", "In our tests the cohesive energies of 22 transition metals missed by 0.4 eV per atom on average, and a compound carries its elements' errors in proportion.", "A label such as Sr1 counts that element's sites, in the structure's order.", "The formation energy is relative to bcc Ra, fcc Sr (ferromagnetic in r²SCAN, unlike the real metal; the moments lower that metal by about 8 meV per Sr atom), ω-Zr (lower in r²SCAN than its usual form) and O₂ molecules.", "Nearly all the compounds of Ra from which the hull is built are copies of like elements' compounds, so a missing competing phase is likelier than usual.", "Radium has no stable isotope, so this crystal is radioactive.", "The gap in r²SCAN is typically 20 to 30% too narrow, by our tests."], "caution": "Some of these results are doubtful; see the notes after them.", "structure": {"cell": {"a": 8.281, "b": 8.265, "c": 8.351}, "sites": [["Ra", "2a", 0, 0, 0], ["Sr", "2a", 0, 0, 0.4975], ["Sr", "2b", 0.5, 0, 0.0094], ["Sr", "2b", 0.5, 0, 0.5142], ["Zr", "8f", 0.2545, 0.2489, 0.7553], ["O", "4c", 0.21, 0, 0.7214], ["O", "4c", 0.295, 0, 0.2752], ["O", "4d", 0, 0.2137, 0.2694], ["O", "4e", 0.5, 0.198, 0.7552], ["O", "8f", 0.2632, 0.2266, 0.0055]], "relaxed_in": "r²SCAN", "before_relaxation": {"source": "a guess, made by putting other elements into another crystal's structure, with its cell estimated from like compounds, by learned potentials and a fit to DFT's volumes", "space_group": "Pm", "cell": {"a": 5.851, "b": 8.274, "c": 5.881, "beta": 90.16}, "sites": [["Ra", "1a", 0, 0, 0], ["Sr", "1a", 0.4886, 0, 0.4855], ["Sr", "1b", 0.4966, 0.5, 0.5297], ["Sr", "1b", 0.9916, 0.5, 0.038], ["Zr", "2c", 0.495, 0.2554, 0.0082], ["Zr", "2c", 0.9963, 0.2548, 0.5127], ["O", "1a", 0.532, 0, 0.0352], ["O", "1a", 0.9338, 0, 0.5044], ["O", "1b", 0.062, 0.5, 0.5085], ["O", "1b", 0.4233, 0.5, 0.978], ["O", "2c", 0.2256, 0.2369, 0.2377], ["O", "2c", 0.2806, 0.2158, 0.7244], ["O", "2c", 0.7247, 0.2915, 0.28], ["O", "2c", 0.7734, 0.287, 0.7853]]}}, "values": {"formation_energy_eV_per_atom": -3.556, "energy_above_hull_meV_per_atom": 18, "cohesive_energy_eV_per_atom": 6.74, "band_gap_eV": 4.08, "density_g_per_cm3": 6.08, "volume_Å3_per_atom": 14.29, "magnetic_order": "none", "formation_energy_with_spin_orbit_eV_per_atom": -3.556, "band_gap_with_spin_orbit_eV": 4.07, "dimensions_of_bonding": 3, "is_polar": true, "nearest_neighbours_Å": {"Zr–O": 2.08, "Sr–O": 2.55, "Ra–O": 2.86}, "neighbours": {"Ra": "12 O at 2.86 to 3.35 Å [distorted RaO₁₂ cuboctahedron]", "Sr1": "12 O (4 at 2.55 to 2.60 and 8 at 3.07 to 3.28 Å) [distorted SrO₁₂ cuboctahedron]", "Sr2": "10 O (8 at 2.68 to 2.79 and 2 at 3.23 Å) [2 more O at 3.40 Å]", "Sr3": "12 O (4 at 2.59 to 2.62 and 8 at 2.96 to 3.30 Å) [distorted SrO₁₂ cuboctahedron]", "Zr": "6 O at 2.08 to 2.13 Å [ZrO₆ octahedron, angles 87 to 94°]", "O1": "2 Zr at 2.11 Å (155° apart), 2 Sr at 2.55 and 2.96 Å and 1 Ra at 2.90 Å", "O2": "2 Zr at 2.11 Å (160° apart), 3 Sr (1 at 2.62, 1 at 2.79 and 1 at 3.07 Å) and 1 Ra at 3.35 Å", "O3": "2 Zr at 2.13 Å (162° apart), 2 Sr at 2.60 and 3.28 Å and 2 Ra at 2.86 and 3.05 Å", "O4": "2 Zr at 2.08 Å (157° apart) and 4 Sr (2 at 2.59 to 2.68 and 2 at 3.23 to 3.30 Å)", "O5": "2 Zr at 2.10 Å (169° apart), 3 Sr (1 at 2.71, 1 at 2.99 and 1 at 3.14 Å) and 1 Ra at 2.87 Å"}, "shortest_distances_of_other_pairs_Å": {"Sr–Zr": 3.52, "Ra–Zr": 3.58}, "lowest_mixture_of_other_formulas": [{"formula": "SrZrO3", "space_group": "Pnma", "share_of_atoms": 0.75, "formation_energy_eV_per_atom": -3.592, "structure_is_from": "the Materials Project"}, {"formula": "RaZrO3", "space_group": "Pm-3m", "share_of_atoms": 0.25, "formation_energy_eV_per_atom": -3.519, "structure_is_by_analogy": true}], "energy_above_that_mixture_meV_per_atom": 18}, "notes_on_the_results": {"notes": ["DFT reaches this structure both by itself and after a learned potential has taken the relaxation's first steps. No distortion of lower symmetry was looked for, except any that an order of spins or orbitals brings, so the crystal may be unstable against one.", "The crystal's relaxation began in space group Pm with 20 atoms in the primitive cell, and ended within 0.03 Å of the higher symmetry of space group Amm2.", "Through its 12 O, Ra shares faces with 6 Sr and 8 Zr, and corners with 4 Ra and 8 Sr. Through its 12 O, Sr1 shares faces with 4 Ra, 2 Sr and 8 Zr, and corners with 10 Sr. Through its 10 O, Sr2 shares faces with 2 Ra, 3 Sr and 4 Zr, edges with 1 Sr and 4 Zr, and corners with 10 Sr. Through its 12 O, Sr3 shares faces with 5 Sr and 8 Zr, an edge with 1 Sr, and corners with 8 Ra and 4 Sr. Through its 6 O, Zr shares faces with 2 Ra and 5 Sr, an edge with 1 Sr, and corners with 6 Zr (Zr–O–Zr 155 to 169°).", "Another structure of this formula, one built by analogy with a form of BaSr₃Zr₄O₁₂, in space group Pm, is level with the crystal, and has nearly the same volume.", "No moments survive from a start with parallel spins.", "Whether the band gap is direct is left open, since the calculated cell is nearly 2 copies of a smaller one, whose bands it folds together."]}, "run_times": {"relaxation_and_ground_state": ["The learned potential PET-MAD, first guess at the structure, which DFT may not use (20 atoms): 20 s on 4 vCPUs (AMD EPYC).", "r²SCAN single point, 3 runs (20 atoms): from 17 s (24 k-points) to 1.9 min (36 k-points, spin-polarised) on 4 vCPUs (Intel Xeon), summing to 4.0 min.", "r²SCAN relaxation, 5 runs (20 atoms): from 35 s (24 k-points, 5 steps) to 2.9 min (36 k-points, 16 steps) on 16 vCPUs (Intel Xeon), summing to 8.6 min.", "r²SCAN single point with band energies, 2 runs (20 atoms, 36 k-points): 10 s (bands at 32 k-points) and 52 s (bands at 98 k-points) on 16 vCPUs.", "r²SCAN single point with band energies, 2 runs (20 atoms, 36 k-points, bands at 10 k-points): 52 to 57 s each on 4 vCPUs (Intel Xeon).", "r²SCAN+SOC single point with band energies (20 atoms, 24 k-points, bands at 11 k-points): 84 s on 16 vCPUs (Intel Xeon).", "Together these used 3.4 vCPU-hours."]}}